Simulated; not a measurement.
{"formula": "Sr2Zn4InGe3", "space_group": "P-4m2", "property": "orbital make-up of the electronic states", "method": {"name": "r²SCAN, with Löwdin's projections of the states", "program": "our DFT code", "known_error": "In our tests on 61 crystals, our DFT code and VASP agreed within 0.05 eV on a centre and 1 point on a share nine times in ten, but another choice of orbitals often changes a share by 10 to 60% of itself, and typically moves a centre by 0.1 eV, or by 0.3 for an early metal's d and 0.7 for a metal's p."}, "notes": ["Our DFT code projects the states on free atoms' orbitals, made orthogonal by Löwdin's method, and our own script averages over energy, so counts and shares are approximate.", "A shell's centre is the mean energy of the middle 80% of its filled states, over all its element's atoms, and its marks are the means around their 10% and 90% points. Its count includes its share of the bonds, so a formally empty shell has one too.", "In our tests against measurement (in arXiv:1505.05245 and arXiv:2007.11150), r²SCAN put the d states of Zn and Cd 1.6 to 3.2 eV too high.", "Energies are from the Fermi level, and states are counted down to −17 eV. A shell may have gaps between its marks, so its centre is a mean and needn't be a level. Weight in a distant band can pull a mark far out, and the centre too.", "Densities of states are of both spins, and are converged to about 5%, except beside narrow peaks and in dips. Those at the Fermi level are averaged over about 0.1 eV, so beside a steep edge they take in its tail.", "The rest of the states lies in shells that aren't named, such as most elements' outer s, or in no orbital, as between the atoms. Most metals' empty p shells aren't projected on, so their neighbours' counts and shares take in part of that weight.", "The empty d shell of Sr is projected on for the shares, and not for the counts.", "The d shell of Sr is wide enough to take in part of the neighbours' states, so its weight at the Fermi level can be too high.", "These states are calculated without spin–orbit coupling, which would split In 5p."], "structure": {"cell": {"a": 4.375, "c": 10.95}, "sites": [["Sr", "2g", 0, 0.5, 0.2384], ["Zn", "1a", 0, 0, 0], ["Zn", "1b", 0.5, 0.5, 0], ["Zn", "2g", 0, 0.5, 0.6446], ["In", "1c", 0.5, 0.5, 0.5], ["Ge", "1d", 0, 0, 0.5], ["Ge", "2g", 0, 0.5, 0.8706]], "relaxed_in": "r²SCAN", "starting_structure": "a calculated one from the Alexandria database"}, "values": {"filled_shells": {"Zn 3d": {"electrons_per_atom": 10.0, "centre_eV": -7.75, "lower_mark_eV": -8.0, "upper_mark_eV": -7.5}, "In 5s": {"electrons_per_atom": 1.5, "centre_eV": -5.58, "lower_mark_eV": -9.3, "upper_mark_eV": -1.6}, "In 5p": {"electrons_per_atom": 2.7, "centre_eV": -3.1, "lower_mark_eV": -8.8, "upper_mark_eV": -0.6}, "Ge 4s": {"electrons_per_atom": 1.7, "centre_eV": -8.66, "lower_mark_eV": -10.4, "upper_mark_eV": -3.8}, "Ge 4p": {"electrons_per_atom": 3.9, "centre_eV": -2.82, "lower_mark_eV": -6.2, "upper_mark_eV": -0.8}}, "states_at_the_fermi_level_per_eV_per_atom": 0.21, "mean_states_per_eV_per_atom_in_ranges_from_the_fermi_level": {"−1.5 to 0 eV": 0.33, "−0.3 to 0 eV": 0.21, "0 to 0.3 eV": 0.21, "0 to 1.5 eV": 0.24}, "shares_at_the_fermi_level_percent": {"Ge 4p": 41, "Sr 4d": 20, "In 5p": 14, "Ge 4s": 4, "In 5s": 4, "Zn 3d": 2, "the rest": 15}, "states_at_the_fermi_level_per_eV_per_atom_of_its_element": {"Sr 4d": 0.2, "Zn 3d": 0.01, "In 5s": 0.079, "In 5p": 0.29, "Ge 4s": 0.027, "Ge 4p": 0.28}}, "ground_state": {"method": "r²SCAN", "program": "our DFT code", "energy_above_hull_meV_per_atom": 2, "magnetic_order": "none"}, "notes_on_the_results": {"notes": ["Within 1.5 eV of the Fermi level the density of states, per eV and atom and averaged over about 0.1 eV, is highest (0.49) at the lower end of that range. Within 1.5 eV of the Fermi level it is lowest (0.064) at +0.60 eV."]}, "run_times": {"this_property": ["Our DFT code, r²SCAN single point with density of states, 2 runs (10 atoms, 256 k-points, 1,350-point k-mesh for the density of states): 27 to 41 s each on 16 vCPUs (AMD EPYC).", "Of these, the runs added for the analysis of the shells (methods run: r²SCAN) used 7.2 vCPU-minutes.", "Of these, the runs added for the analysis of the Fermi level (methods run: r²SCAN) used 11 vCPU-minutes.", "A calculation may also rest on runs that weren't added for it."]}}